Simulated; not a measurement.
{"formula": "ScPd8Bi2", "space_group": "Immm", "property": "relaxed structure and formation energy", "method": {"name": "r²SCAN", "program": "dft", "known_error": "On alloys and other crystals with few anions or none in our tests, it missed measured formation enthalpies by 0.05 eV per atom and volumes by 1.5% on average. Its competing phases and elements may have used any of our builds. Put on one zero, their energies agreed within 0.13 meV per atom in nine of ten, but about one magnetic run in fifty ended in another state."}, "notes": ["A learned potential took the relaxation's first steps, and DFT finished it. No distortion of lower symmetry was looked for, except any that an order of spins or orbitals brings, so the crystal may be unstable against one.", "The values with spin–orbit coupling rest on a further run, with no atom moved. All the others leave it out. In our tests on four compounds of Pb, formation energies lay 0.12 eV per atom below measured enthalpies on average without the coupling, and 0.03 below with it.", "The hull is built from a list of measured and predicted phases of these elements, in the same method. Most of those were relaxed by a learned potential and then loosely by DFT, which in a few left the potential's cell as it was.", "In our tests the cohesive energies of 22 transition metals missed by 0.4 eV per atom on average, and a compound carries its elements' errors in proportion.", "Without spin–orbit coupling, which lowers free atoms of Tl, Pb, Bi and Po, the cohesive energy is too high.", "The states at the Fermi level are averaged over about 0.1 eV.", "A label such as Pd1 counts that element's sites, in the structure's order.", "The formation energy is relative to hcp Sc (ferromagnetic in r²SCAN, unlike the real metal; the moments lower that metal by about 40 meV per Sc atom), fcc Pd (ferromagnetic in r²SCAN, unlike the real metal; the moments lower that metal by about 10 meV per Pd atom) and rhombohedral Bi.", "Our list of phases has no other structure of this formula, so none was compared."], "values": {"formation_energy_eV_per_atom": -0.452, "energy_above_hull_meV_per_atom": 31, "cohesive_energy_eV_per_atom": 4.21, "band_gap_eV": 0.0, "states_at_fermi_level_per_eV_per_atom": 0.33, "unenhanced_sommerfeld_coefficient_mJ_per_K2_per_mol_of_atoms": 0.78, "density_g_per_cm3": 11.24, "volume_Å3_per_atom": 17.65, "magnetic_order": "none", "formation_energy_with_spin_orbit_eV_per_atom": -0.418, "band_gap_with_spin_orbit_eV": 0.0, "states_at_fermi_level_with_spin_orbit_per_eV_per_atom": 0.33, "dimensions_of_bonding": 3, "is_polar": false, "nearest_neighbours_Å": {"Sc–Pd": 2.77, "Pd–Pd": 2.78, "Pd–Bi": 2.79}, "neighbours": {"Sc": "12 Pd (4 at 2.77, 4 at 2.82 and 4 at 2.85 Å) [cuboctahedron]", "Pd1": "6 Pd (2 at 2.78 and 4 at 2.84 Å), 2 Bi at 2.79 Å and 2 Sc at 2.82 Å", "Pd2": "2 Sc at 2.77 Å, 8 Pd (2 at 2.78, 4 at 2.82 and 2 at 2.95 Å) and 2 Bi at 3.00 Å [cuboctahedron]", "Pd3": "3 Bi (2 at 2.80 and 1 at 2.93 Å), 7 Pd at 2.82 to 2.95 Å and 1 Sc at 2.85 Å", "Bi": "10 Pd at 2.79 to 3.00 Å"}, "shortest_distances_of_other_pairs_Å": {"Sc–Sc": 3.97, "Bi–Bi": 3.97}, "lowest_mixture_of_other_formulas": [{"formula": "ScPd6Bi", "space_group": "P4/mmm", "share_of_atoms": 0.727, "formation_energy_eV_per_atom": -0.564, "structure_is_from": "Alexandria"}, {"formula": "Pd5Bi2", "space_group": "C2/m", "share_of_atoms": 0.212, "formation_energy_eV_per_atom": -0.256, "structure_is_from": "the Materials Project"}, {"formula": "PdBi", "space_group": "P6_3/mmc", "share_of_atoms": 0.061, "formation_energy_eV_per_atom": -0.298, "structure_is_from": "the Materials Project"}], "energy_above_that_mixture_meV_per_atom": 31}, "structure": {"cell": {"a": 3.974, "b": 7.922, "c": 12.331}, "sites": [["Sc", "2a", 0, 0, 0], ["Pd", "4h", 0, 0.2476, 0.5], ["Pd", "4j", 0.5, 0, 0.1562], ["Pd", "8l", 0, 0.2519, 0.1648], ["Bi", "4i", 0, 0, 0.3388]], "relaxed_in": "r²SCAN", "before_relaxation": {"source": "a calculated one from the Alexandria database", "space_group": "Immm", "cell": {"a": 4.027, "b": 8.003, "c": 12.39}, "sites": [["Sc", "2a", 0, 0, 0], ["Pd", "4h", 0, 0.2479, 0.5], ["Pd", "4j", 0.5, 0, 0.1568], ["Pd", "8l", 0, 0.2523, 0.1646], ["Bi", "4i", 0, 0, 0.3385]]}}, "notes_on_the_results": {"notes": ["No lower state came from starting with parallel spins."]}, "run_times": {"relaxation_and_ground_state": ["The learned potential PET-MAD, first guess at the structure, which DFT may not use (11 atoms): 14 s on 4 vCPUs (AMD EPYC).", "r²SCAN single point, 4 runs (11 atoms): from 12 s (189 k-points, light settings) to 22 s (189 k-points, spin-polarised, light settings) on 4 vCPUs (AMD EPYC), summing to 70 s.", "r²SCAN single point (11 atoms, 540 k-points): 9 s on 16 vCPUs (AMD EPYC).", "r²SCAN relaxation (11 atoms, 189 k-points, 6 steps): 12 s on 16 vCPUs (AMD EPYC).", "r²SCAN single point with band energies (11 atoms, 288 k-points, bands at 193 k-points): 17 s on 16 vCPUs (AMD EPYC).", "r²SCAN single point with density of states (11 atoms, 128 k-points, 1,024-point k-mesh for the density of states): 29 s on 16 vCPUs (Intel Xeon).", "r²SCAN+SOC single point with density of states (11 atoms, 128 k-points, 1,024-point k-mesh for the density of states): 44 s on 16 vCPUs (AMD EPYC).", "Together these used 35 vCPU-minutes."]}}